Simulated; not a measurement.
{"fragment": "CH4", "formula": "CH4", "face": "NiSi₂(111)", "about": "Part of a network of reactions for the thermal atomic layer deposition of NiSi2 on itself. The slab was cut from the crystal at rev-vdW-DF2's lattice (a = 5.437 Å), and is 10.9 Å thick, with its lowest 50% of atoms held and Si outermost. In rev-vdW-DF2 it had the lowest surface energy of 18 endings of 9 low-index faces that aren't polar, each in its smallest cell, at chemical potentials midway between those of the film's equilibria with its two neighbouring solids. In rev-vdW-DF2's tests of this slab with Cl, CO and an adatom, a finer k-mesh than the energies' moved an energy of adsorption by up to 0.02 eV (2.5%), a wider cell (where the site was the same) by 0.009 eV (1.1%), and more held layers by 0.01 eV (1.2%), where the percentages are of those energies' mean size.", "method": "Plane-wave PAW DFT. rev-vdW-DF2 made the structures and vibrations, from starts that learned potentials proposed, and r²SCAN+rVV10, optB88-vdW and RPBE are single points on those structures. optB88-vdW is close kin to rev-vdW-DF2, so their agreement shows little, and RPBE has no dispersion, so it binds large fragments too weakly. A star marks what is adsorbed. Each fragment is alone in its cell on a clean face, where a film that grows is crowded and rough. Energies are electronic, with no zero-point energy unless they say so. The slab is Ni36Si72, with its lowest 54 atoms held, in a cell of 1.15 nm² by 27.5 Å, with a dipole correction. Its k-mesh is 2×2 shifted for structures and 3×3 shifted for energies, which are extrapolated from a Gaussian smearing of 0.2 eV. Each energy had a search for lower electronic states. rev-vdW-DF2's also tested for a magnet, and the other methods have spin only where it found one. Free molecules and solids were relaxed in rev-vdW-DF2 too, in cells and meshes of their own, and each method has one cutoff for them and the slab. Atoms count as bonded within 1.22 times the sum of their covalent radii plus 0.1 Å, and hollows of different stacking aren't told apart. Wavenumbers are with the slab held still, so by the reduced mass the stretch of a bond to one of its atoms is too low, by up to about half where that atom is much the lighter.", "search": "The learned potential PET-MAD relaxed 32 starts, which were made by docking it at random sites. It then tried 16 changes to the lowest. Another learned potential relaxed 96 more starts. DFT relaxed 5 of the proposed structures.", "known_errors": ["Against 9 binding energies of H, O and small molecules on Ru, Rh and Ir, derived from measurements, the mean absolute error was 0.33 eV (29% of the mean size) in rev-vdW-DF2, 0.49 (43%) in r²SCAN+rVV10, 0.33 (29%) in optB88-vdW and 0.29 (25%) in RPBE. In rev-vdW-DF2, all of them were too strong. RPBE's error is mostly that of NH₃ and two alkanes, which it binds too weakly or not at all. In rev-vdW-DF2, 7 differences between them of over 0.2 eV (0.61 on average) were 25% off, and 100% had the right sign. So rev-vdW-DF2 missed our pass mark (0.2 eV and 25%, with differences under 50% off and 85% right in sign). Trends between faces are barely tested. No measured case had a halogen, a precursor or a large ligand, or was on Mo or a compound.", "A random 75 early fragments were searched again, about three times as hard and from another seed. In rev-vdW-DF2 that found a state over 0.1 eV lower (3% of a mean formation energy) in 6 of them, by at most 0.8 eV. The larger ones among them had had about 50 to 65 starts on PET-MAD, where later ones have 112."], "adsorption_energy_eV": {"reaction": "CH4(g) → CH4*", "rev-vdW-DF2": -0.12, "r²SCAN+rVV10": -0.12, "optB88-vdW": -0.16, "RPBE": 0.05, "range": "0.21 eV, 187% of their mean size (0.04 eV without RPBE)", "signs": "differ, but only by RPBE's"}, "desorption": {"about": "Whole, by detailed balance with an ideal gas, assuming that every collision sticks with no barrier, on 15 sites a nm². It may react sooner. The adsorbate's atoms vibrate harmonically on a rigid slab, with imaginary modes and those under 50 cm⁻¹ raised to that, which understates the entropy of what is loosely bound.", "°C": [200, 300, 400], "rev-vdW-DF2_zero_point_change_on_adsorbing_eV": 0.02, "free_energy_of_adsorption_at_10_Pa_eV": {"rev-vdW-DF2": [0.66, 0.8, 0.95], "r²SCAN+rVV10": [0.65, 0.8, 0.94], "optB88-vdW": [0.62, 0.77, 0.91]}, "log10_rate_constant_per_s": {"rev-vdW-DF2": [11.3, 11.3, 11.3], "r²SCAN+rVV10": [11.3, 11.3, 11.3], "optB88-vdW": [10.9, 11.0, 11.0], "range": [0.4, 0.3, 0.3]}, "unbound_at_this_structure_or_too_weakly_bound_for_a_rate_in": ["RPBE"]}, "in_rev-vdW-DF2": {"bonded": "no bond to the slab", "bonds_to_the_slab_Å": "none, and the nearest contact is 3.33 Å", "own_bonds_Å": {"C1–H2": 1.1, "C1–H3": 1.1, "C1–H4": 1.1, "C1–H5": 1.1}, "bader_charge_e": -0.02, "bader_charges_e": {"C1": -0.01, "H2": -0.01, "H3": 0.0, "H4": -0.0, "H5": -0.0}, "work_function_eV": {"clean": 4.74, "with_it": 4.71}, "largest_move_of_a_slab_atom_Å": 0.0, "wavenumbers_cm-1": "9i 12 40 64 69 81 1285 1288 1289 1502 1504 2942 3042 3053 3056", "structure_Å": "C1 0.00 0.00 3.42; H2 0.77 -0.27 2.69; H3 0.37 -0.19 4.43; H4 -0.90 -0.60 3.23; H5 -0.24 1.06 3.31"}, "run_times": ["a search for a fragment's poses with the learned potential PET-MAD (113 atoms): 206 s on 16 vCPUs (AMD EPYC).", "relaxations with a learned potential, and not DFT (113 atoms): 11 s on one shared H100.", "rev-vdW-DF2 relaxation of a slab, 6 runs (108 to 113 atoms): 33 to 278 s each on 16 vCPUs (AMD EPYC, Intel Xeon).", "rev-vdW-DF2 single point on a slab, with a search for lower electronic states, 3 runs (108 to 113 atoms): 26 to 457 s each on 16 vCPUs (AMD EPYC).", "r²SCAN+rVV10 single point on a slab, with a search for lower electronic states, 2 runs (108 to 113 atoms): 128 to 210 s each on 16 vCPUs (AMD EPYC).", "optB88-vdW single point on a slab, with a search for lower electronic states, 2 runs (108 to 113 atoms): 47 to 82 s each on 16 vCPUs (AMD EPYC).", "RPBE single point on a slab, with a search for lower electronic states, 2 runs (108 to 113 atoms): 45 to 62 s each on 16 vCPUs (AMD EPYC).", "rev-vdW-DF2 force constants of an adsorbate by finite differences in the DFT code (113 atoms): 857 s on 16 vCPUs (AMD EPYC)."]}